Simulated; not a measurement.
{"formula": "Cd3BeS4", "space_group": "I-42m", "property": "orbital make-up of the electronic states", "method": {"name": "r²SCAN, with Löwdin's projections of the states", "program": "our DFT code", "known_error": "In our tests on 61 crystals, our DFT code and VASP agreed within 0.05 eV on a centre and 1 point on a share nine times in ten, but another choice of orbitals often changes a share by 10 to 60% of itself, and typically moves a centre by 0.1 eV, or by 0.3 for an early metal's d and 0.7 for a metal's p."}, "notes": ["Our DFT code projects the states on free atoms' orbitals, made orthogonal by Löwdin's method, and our own script averages over energy, so counts and shares are approximate.", "A shell's centre is the mean energy of the middle 80% of its filled states, over all its element's atoms, and its marks are the means around their 10% and 90% points. Its count includes its share of the bonds, so a formally empty shell has one too.", "In our tests against measurement (in arXiv:1505.05245 and arXiv:2007.11150), r²SCAN put the d states of Zn and Cd 1.6 to 3.2 eV too high.", "Energies are from the valence-band top, and states are counted down to −17 eV. A shell may have gaps between its marks, so its centre is a mean and needn't be a level. Weight in a distant band can pull a mark far out, and the centre too.", "The shares of the highest filled and the lowest empty state are means over any states that are degenerate with them. Those within 0.3 eV can differ, since a flatter band nearby can outweigh that state.", "The remaining notes are on the crystal's structure and ground state.", "The gap in r²SCAN is typically 20 to 30% too narrow, by our tests."], "caution": "Some of these results are doubtful; see the notes after them.", "structure": {"cell": {"a": 5.632, "c": 11.123}, "sites": [["Cd", "2a", 0, 0, 0], ["Cd", "4d", 0, 0.5, 0.25], ["Be", "2b", 0, 0, 0.5], ["S", "8i", 0.2183, 0.2183, 0.3887]], "relaxed_in": "r²SCAN", "starting_structure": "a calculated one from the Alexandria database"}, "values": {"filled_shells": {"Cd 4d": {"electrons_per_atom": 10.0, "centre_eV": -7.57, "lower_mark_eV": -7.8, "upper_mark_eV": -7.0}, "S 3p": {"electrons_per_atom": 5.0, "centre_eV": -2.11, "lower_mark_eV": -4.8, "upper_mark_eV": -0.5}}, "shares_within_0.3_eV_of_the_valence_band_top_percent": {"S 3p": 92, "Cd 4d": 6, "the rest": 3}, "shares_within_0.3_eV_of_the_conduction_band_bottom_percent": {"S 3p": 11, "the rest": 89}, "shares_of_the_highest_filled_state_percent": {"S 3p": 93, "Cd 4d": 6, "the rest": 2}, "shares_of_the_lowest_empty_state_percent": {"S 3p": 5, "the rest": 95}}, "ground_state": {"method": "r²SCAN", "program": "our DFT code", "energy_above_hull_meV_per_atom": 32, "magnetic_order": "none"}, "notes_on_the_results": {"notes": ["The rest of the states lies in shells that aren't named, such as most elements' outer s, or in no orbital, as between the atoms. At the conduction-band bottom it is so large that the named shells are a poor description. Most metals' empty p shells aren't projected on, so their neighbours' counts and shares take in part of that weight."]}, "run_times": {"this_property": ["Our DFT code, r²SCAN single point with density of states (8 atoms, 5×5×5 k-mesh, 11×11×11 k-mesh for the density of states): 10 s on 16 vCPUs (AMD EPYC)."]}}